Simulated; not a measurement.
{"formula": "RbSrZnBr5", "space_group": "C2/c", "property": "refractive index and optical absorption", "method": {"name": "r²SCAN+rVV10 by independent particles, moved to HSE06's gap, without excitons, local fields, phonons or spin–orbit coupling", "program": "dft", "known_error": "In our tests on 54 crystals with direct gaps over 1.2 eV, it missed the refractive index measured below the gap by 3% on average, while Abbe numbers were about a quarter too high, and absorption near the edge was often only half the measured."}, "notes": ["The onsets rest on HSE06's gap, which is too narrow in such halides, and leave out excitons, which lower a real edge and so take back part of that error. In our tests on five, that gap lay from 1.5 eV under the measured edge of absorption to 0.3 above it.", "The remaining notes are on the crystal's structure and ground state.", "The gap of a halide in r²SCAN+rVV10 is typically 25 to 35% too narrow, by our tests."], "caution": "Some of these results are doubtful; see the notes after them.", "values": {"refractive_index_at_long_wavelengths": 1.71, "electronic_permittivity": 2.92, "refractive_index_at_589_nm": 1.74, "refractive_index_at_589_nm_by_polarisation": {"nearly perpendicular to the bc plane": 1.73, "along b": 1.74, "at 7° from c": 1.74}, "birefringence_at_long_wavelengths": 0.016, "birefringence_at_589_nm": 0.018, "abbe_number": 34, "onset_of_direct_absorption_at_1_per_μm_eV": 5.16, "onset_above_band_gap_eV": 0.08, "onset_of_direct_absorption_at_10_per_μm_eV": 5.82, "direct_absorption_at_589_nm_per_μm": 0, "efficiency_of_an_ideal_solar_cell_0.5_μm_thick_by_direct_absorption_percent": 0.0}, "structure": {"cell": {"a": 9.535, "b": 12.847, "c": 10.301, "beta": 113.27}, "sites": [["Rb", "4e", 0, 0.3589, 0.25], ["Sr", "4a", 0, 0, 0], ["Zn", "4e", 0, 0.6848, 0.25], ["Br", "4e", 0, 0.1038, 0.25], ["Br", "8f", 0.1275, 0.2121, 0.6344], ["Br", "8f", 0.1712, 0.4235, 0.9406]], "relaxed_in": "r²SCAN+rVV10", "starting_structure": "a calculated one from the Alexandria database"}, "ground_state": {"method": "r²SCAN+rVV10", "program": "dft", "energy_above_hull_meV_per_atom": 53, "magnetic_order": "none"}, "notes_on_the_results": {"notes": ["Every transition is moved up by 0.71 eV, which makes the least direct gap 5.08 eV, as in HSE06. That is also its band gap.", "The transition across r²SCAN+rVV10's least direct gap, at Γ, is allowed: its Kane energy 2|p|²/m is 2.07 eV, as a mean over polarisations. Another strong transition lies only 0.13 eV higher, and isn't counted.", "Some polarisation reaches 1 per μm at 5.09 eV, and at 5.24 eV all of them do, a spread of 0.15 eV. The first polarisation lies at 50° from a and the last along b, 90° apart.", "Up to 12 eV, the mean ε₂, smoothed by 0.1 eV, has peaks of 2.0 at 6.5 eV and 5.0 at 7.9 eV.", "Spin–orbit coupling, which is left out, narrows the least direct gap by 0.13 eV, and may move the onsets by as much."]}, "run_times": {"this_property": ["HSE06 single point with band energies (16 atoms, 12 k-points, bands at 4 k-points): 21 s on 16 vCPUs (Intel Xeon).", "r²SCAN+rVV10 single point with independent-particle optics (16 atoms, 30 k-points, 174 bands, k·p interpolation between the k-points): 2.8 min on 4 vCPUs (Intel Xeon).", "r²SCAN+rVV10 single point with independent-particle optics (16 atoms, 30 k-points, 1 k-point for the optics, 56 empty bands): 79 s on 4 vCPUs (Intel Xeon).", "Together these used 22 vCPU-minutes."]}}